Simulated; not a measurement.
{"formula": "Al2SiS", "space_group": "I-42d", "property": "dielectric response", "method": {"name": "r²SCAN perturbation theory, at 0 K", "program": "dft", "known_error": "In our tests against measurements, in r²SCAN, electronic permittivities of main-group and closed-shell compounds were typically 4% too high (65 crystals), and static ones under 20 were 4% off (85, mostly measured at room temperature)."}, "notes": ["In our tests on crystals that have gaps under 1.5 eV and no Pb or Bi, the electronic permittivity was up to 40% off.", "The indices and the reflectance, at normal incidence, hold well below the gap and above the vibrations, and the polarisability is by Clausius and Mossotti's relation. A single permittivity is a mean over directions, and the single index and the reflectance follow from the mean electronic permittivity. The principal indices are listed lowest first, and the birefringence is their spread.", "Tensors have x along a and y in the plane of a and b, and a Born tensor is that of the atom at its site's listed position, with a row for each direction of the field.", "The listed frequencies are harmonic, at Γ and transverse, with each degenerate set given once. Stability away from Γ wasn't calculated.", "The static permittivity is for a cell that keeps its shape, so it leaves out any part from a piezoelectric strain.", "The remaining notes are on the crystal's structure and ground state.", "The gap in r²SCAN is typically 20 to 30% too narrow, by our tests."], "caution": "Some of these results are doubtful; see the notes after them.", "structure": {"cell": {"a": 5.545, "c": 11.265}, "sites": [["Al", "8d", 0.2469, 0.25, 0.125], ["Si", "4a", 0, 0, 0], ["S", "4b", 0, 0, 0.5]], "relaxed_in": "r²SCAN", "starting_structure": "a calculated one from the Alexandria database"}, "values": {"static_permittivity": 11.8, "electronic_permittivity": 8.7, "ionic_permittivity": 3.13, "refractive_index": 2.95, "principal_refractive_indices": [2.917, 2.917, 3.012], "birefringence": 0.095, "reflectance_below_the_gap": 0.244, "electronic_polarisability_Å3_per_formula_unit": 14.9, "static_permittivity_tensor": [[11.6, 0, 0], [0, 11.6, 0], [0, 0, 12.3]], "electronic_permittivity_tensor": [[8.51, 0, 0], [0, 8.51, 0], [0, 0, 9.07]], "born_charges_e": [{"site": "Al", "mean": 2.2, "tensor": [[2.24, 0, 0], [0, 2.15, -0.06], [0, 0.08, 2.2]]}, {"site": "Si", "mean": -1.65, "tensor": [[-1.64, 0.02, 0], [-0.02, -1.64, 0], [0, 0, -1.68]]}, {"site": "S", "mean": -2.74, "tensor": [[-2.75, -0.13, 0], [0.13, -2.75, 0], [0, 0, -2.73]]}], "infrared_active_frequencies_cm-1": [129, 157, 184, 275, 295, 312, 409, 467, 477], "permittivity_that_each_adds": [0.0, 0.08, 0.0, 0.31, 0.8, 0.84, 0.5, 0.32, 0.27], "other_optical_frequencies_cm-1": [179, 273, 323, 325, 397, 411], "highest_polar_longitudinal_frequency_cm-1": 501}, "ground_state": {"method": "r²SCAN", "program": "dft", "energy_above_hull_meV_per_atom": 77, "magnetic_order": "none"}, "notes_on_the_results": {"notes": ["The k-mesh may be coarse for the vibrations. It wasn't refined further, since a small error in their forces would change the static permittivity by under 4%.", "Of the 3.13 that the ions add to the mean permittivity, 0.84 comes from the vibration at 312 cm⁻¹ (kinetic energy 65% S and 31% Al), 0.80 from that at 295 cm⁻¹ (55% S and 44% Al) and 0.50 from that at 409 cm⁻¹ (58% Si and 39% Al). The lowest vibration that adds 0.1 or more is at 275 cm⁻¹ (77% S and 15% Si), and adds 0.31. The polar vibrations' mean frequency, weighted by what each adds and taken over inverse squares, is 332 cm⁻¹. That leaves out those under 275 cm⁻¹, which together add only 0.09.", "The lowest optical vibration's kinetic energy is 58% Al, 24% Si and 17% S, and the highest one's 52% Al and 47% Si."]}, "run_times": {"this_property": ["r²SCAN DFPT Γ-point phonons, permittivity and Born charges with their ground state (8 atoms, 5×5×5 k-mesh, further k-points of its own for the field's response): 18 s on 16 vCPUs (AMD EPYC)."]}}